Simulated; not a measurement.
{"formula": "Y2IrGe", "space_group": "P2_1/m", "property": "electric field gradients and quadrupole couplings", "method": {"name": "r²SCAN", "program": "dft", "known_error": "These runs use's own PAW data, which differ from the ground state's."}, "notes": ["The gradients are for atoms at rest. Vzz is the tensor's principal value of largest size. A coupling is the size of eQVzz/h, for the isotope's tabulated quadrupole moment Q (Stone, IAEA, INDC(NDS)-0833, 2021). A site's number counts its element's sites in the structure's order.", "Spin–orbit coupling is left out, which can move the gradients at and beside Ir. In our tests it moved some heavy elements' by next to nothing, and Bi's in Bi₂Se₃ by over half."], "caution": "Some of these results are doubtful; see the notes after them.", "structure": {"cell": {"a": 5.811, "b": 4.1, "c": 8.07, "beta": 111.1}, "sites": [["Y", "2e", 0.1853, 0.25, 0.4108], ["Y", "2e", 0.7291, 0.25, 0.9445], ["Ir", "2e", 0.14, 0.25, 0.7859], ["Ge", "2e", 0.6275, 0.25, 0.2928]], "relaxed_in": "r²SCAN", "starting_structure": "a calculated one from the Alexandria database"}, "values": {"sites": {"Y1": {"Vzz_1e21_V_per_m2": -3.1, "asymmetry": 0.37}, "Y2": {"Vzz_1e21_V_per_m2": 2.26, "asymmetry": 0.89}, "Ir": {"Vzz_1e21_V_per_m2": 36.3, "asymmetry": 0.51, "Vzz_axis": "at 89° to its shortest bond (to Ge)", "isotope": "191Ir", "quadrupole_coupling_size_MHz": 715, "highest_NQR_line_MHz": 373}, "Ge": {"Vzz_1e21_V_per_m2": -2.79, "asymmetry": 0.36, "isotope": "73Ge", "quadrupole_coupling_size_MHz": 13.2, "highest_NQR_line_MHz": 2.18}}}, "ground_state": {"method": "r²SCAN", "program": "dft", "energy_above_hull_meV_per_atom": 22, "magnetic_order": "none"}, "notes_on_the_results": {"notes": ["By Löwdin's projections in the DFT code, Ir's d orbitals hold 8.14 electrons, and dxy + dx²−y² − (dxz + dyz)/2 − dz² is −0.12, with z along the axis of Vzz. These counts move charge from anions to cations, so they compare only between sites with like neighbours, and to about 0.03 electron. A positive imbalance makes Vzz more positive, but uneven p orbitals, which aren't counted, often outweigh it.", "The gradient at Ir is less sure than the known error says.", "At Y1, Y2 and Ge, a coarser mesh of k-points may change the gradient by up to a quarter, or by 0.04 × 10²¹ V/m² where it is small.", "Where the asymmetry is near 1, Vzz's sign and axis say little."]}, "run_times": {"this_property": ["r²SCAN single point with electric field gradients (8 atoms, 2,160 k-points): 44 s on 16 vCPUs (Intel Xeon).", "r²SCAN single point with electric field gradients on a coarser k-mesh as a check (8 atoms, 1,056 k-points): 1.7 min on 4 vCPUs (Intel Xeon).", "r²SCAN single point (8 atoms, 528 k-points): 15 s on 16 vCPUs (AMD EPYC).", "Together these used 22 vCPU-minutes."]}}